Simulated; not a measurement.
{"formula": "Mo2Ni8Pd", "space_group": "C2/m", "property": "Bader charges", "method": {"name": "r²SCAN, with Bader's analysis of the density", "program": "our DFT code", "known_error": "In our tests on over 100 crystals, our DFT code's and VASP's mean charges of an element differed by 0.01 e in the median, and by about 0.3 e at most, in perchlorates, where our DFT code's match a calculation with all the electrons."}, "notes": ["Sites are numbered by element in the order of the structure's list, and are given only where an element's atoms differ by 0.05 e or more.", "A Bader charge is not an oxidation state: in a salt it's usually smaller, and in an alloy it also counts how the atoms share the space.", "Our own script averages the atoms' charges, and gives any maximum of the density on a bond between two like atoms of a non-metal or metalloid to those atoms.", "Electrons between the atoms, as in an electride, count as an atom's unless the density has a maximum there.", "The remaining notes are on the crystal's structure and ground state.", "r²SCAN can give a metal moments that are too large, or that the real one lacks, and can choose the wrong order."], "values": {"mean_charges_e": {"Mo": 0.63, "Ni": -0.11, "Pd": -0.38}, "charges_of_unlike_sites_e": {"Ni1": -0.15, "Ni2": -0.15, "Ni3": -0.12, "Ni4": -0.02}, "mean_basin_volumes_Å3": {"Mo": 13.2, "Ni": 11.1, "Pd": 14.9}}, "structure": {"cell": {"a": 13.181, "b": 3.526, "c": 5.793, "beta": 105.22}, "sites": [["Mo", "4i", 0.2752, 0, 0.3542], ["Ni", "4i", 0.0876, 0, 0.4548], ["Ni", "4i", 0.1807, 0, 0.9096], ["Ni", "4i", 0.3609, 0, 0.8171], ["Ni", "4i", 0.4547, 0, 0.2815], ["Pd", "2a", 0, 0, 0]], "relaxed_in": "r²SCAN", "starting_structure": "a calculated one from the Alexandria database"}, "ground_state": {"method": "r²SCAN", "program": "our DFT code", "energy_above_hull_meV_per_atom": 87, "magnetic_order": "ferromagnetic"}, "run_times": {"this_property": ["Our DFT code, r²SCAN single point with Bader charges (11 atoms, 756 k-points, spin-polarised): 82 s on 16 vCPUs (AMD EPYC)."]}}